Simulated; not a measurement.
{"formula": "Hf6IrTe2", "space_group": "P-62m", "property": "optical response and colour of a metal", "method": {"name": "r²SCAN", "program": "dft", "known_error": "In our tests on 21 metals, its reflectance near 633 nm missed the measured one by 4 percentage points in the median, but by 19 to 28 in copper, TiN and AuAl₂, and in an earlier test by 38 in VN."}, "notes": ["The spectrum is that of independent particles, without local fields or spin–orbit coupling. The free electrons' damping isn't calculated, but taken as 0.1 eV. The transitions between bands are smeared by 0.1 eV, and their lifetimes, which would smooth peaks and dips, are left out.", "A reflectance is a flat surface's at normal incidence, and the colour is that of its mirror reflection in daylight. They and ε are means over polarisations. The film is free-standing and has that mean ε, and the sunlight is AM1.5G. The sphere is far smaller than the wavelength, and a value for a range is a mean over photon energy.", "The lowest plasmon is taken as the first energy at which ε₁ rises through zero with an ε₂ under 2, or under 5 if that zero is sharp. The strongest peak of energy loss can lie far higher. Over 8 eV ε₁ often grazes zero, so the plasmon can be many eV wide, and another zero could have counted. Its energy hasn't been tested against measurement."], "structure": {"cell": {"a": 7.756, "c": 3.626}, "sites": [["Hf", "3f", 0.4033, 0, 0], ["Hf", "3g", 0.7514, 0, 0.5], ["Ir", "1a", 0, 0, 0], ["Te", "2d", "1/3", "2/3", 0.5]], "relaxed_in": "r²SCAN", "starting_structure": "a calculated one from the Alexandria database"}, "values": {"unscreened_plasma_energy_of_free_electrons_eV": 3.51, "least_unscreened_plasma_energy_over_polarisations_eV": 1.77, "polarisation_of_plasmon_and_onset": "along c", "lowest_plasmon_eV": 19.11, "interband_onset_eV": null, "reflectance_percent": {"450 nm": 51, "550 nm": 52, "633 nm": 57, "650 nm": 58}, "permittivity_at_633_nm": {"ε1": -1.2, "ε2": 22}, "interband_ε2": {"0.5 eV": 35, "0.75 eV": 51, "1 eV": 29, "1.25 eV": 27, "1.5 eV": 35, "2 eV": 21, "3 eV": 16, "5 eV": 9.8}, "plasmonic_quality_−ε1/ε2_at_633_nm": 0.05, "colour_CIELAB": {"L*": 78, "a*": 1, "b*": 1, "C*": 1}, "sunlight_absorbed_by_an_opaque_piece_percent": 43, "daylight_through_a_10_nm_film_percent": 21, "width_of_hyperbolic_range_eV": 0.12, "absorption_of_a_small_sphere_in_water_um2_per_um3": {"400 to 700 nm": 13, "700 to 1350 nm": 3.9}, "mean_interband_ε2_from_800_to_2500_nm": 36}, "ground_state": {"method": "r²SCAN", "program": "dft", "energy_above_hull_meV_per_atom": 41, "magnetic_order": "none"}, "notes_on_the_results": {"notes": ["The free electrons' plasma energy is 3.51 eV (1.8 across c and 5.5 along c). The plasmon is given for light polarised along c, where the crystal conducts best. That polarisation's ε₁ first rises through zero at 1.09 eV, but with an ε₂ of 24 that is too damped to count as a plasmon. The lowest zero that is sharp, or has little loss, is the plasmon at 19.11 eV.", "Up to 8 eV, the mean ε₂ of the transitions between bands has local peaks of 55 at 0.7 eV and 35 at 1.5 eV. For light polarised along c, the ε₂ of the transitions between bands is already over 1 at 0.3 eV, the lowest energy that is looked at, so no onset is given. A clear window, in which it stays under 1 just above the plasmon, is looked for only where the plasmon lies under 5 eV.", "At 633 nm, by axis, ε is 0.59 + 24i across c and −4.9 + 19i along c.", "The absorption of a small sphere of it in water has no strong, clear peak between 0.5 and 5 eV, but rises to 54 μm² per μm³ by 5 eV. The sphere's plasmon needs ε₁ near −3.5 and a small ε₂.", "From 0.42 eV to 0.54 eV the crystal is hyperbolic: ε₁ is negative for one polarisation and positive for another, and in both larger in size than ε₂. The loss matters least at 0.48 eV, where ε is 50 + 43i across c and −90 + 44i along c. Its lower end is set by the positive ε₁, and just beyond it ε is 40 + 42i across c. Its upper end is set by the positive ε₁, and just beyond it ε is 54 + 56i across c."]}, "run_times": {"this_property": ["r²SCAN single point with independent-particle optics (9 atoms, 432 k-points, 196 bands, k·p interpolation between the k-points): 1.9 min on 4 vCPUs (Intel Xeon)."]}}